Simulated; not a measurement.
{"formula": "CdIn2Se4", "space_group": "I-4", "property": "piezoelectric response", "method": {"name": "r²SCAN+rVV10, from the Berry phases and stresses of strained cells, the Born charges and the vibrations at Γ, at 0 K, with the response to a field in r²SCAN", "program": "dft", "known_error": "In our tests of r²SCAN on three crystals like wurtzite, d₃₃ was 2 to 20% from the measured one, and a soft crystal's coefficients, or those whose electrons' and atoms' parts largely cancel, can be much further off."}, "notes": ["The coefficients are the independent ones of one domain, in Voigt's notation, with x along a and y in the plane of a and b. e is for a held strain, and d for a free crystal. Both change sign in the inverted crystal.", "The remaining notes are on the crystal's structure and ground state.", "The gap in r²SCAN+rVV10 is typically 20 to 30% too narrow, by our tests."], "structure": {"cell": {"a": 5.881, "c": 11.56}, "sites": [["Cd", "2a", 0, 0, 0], ["In", "2b", 0, 0, 0.5], ["In", "2c", 0, 0.5, 0.25], ["Se", "8g", 0.2245, 0.2673, 0.6377]], "relaxed_in": "r²SCAN+rVV10", "starting_structure": "a calculated one from the Materials Project"}, "values": {"largest_longitudinal_e_C_per_m2": 0.28, "largest_longitudinal_d_pC_per_N": 5.9, "largest_shear_d_pC_per_N": 11.5, "size_of_hydrostatic_d_pC_per_N": 0.0, "largest_longitudinal_g_mV_m_per_N": 63.9, "largest_thickness_coupling_k2_percent": 1.3, "largest_shear_thickness_coupling_k2_percent": 2.8, "largest_clamped_film_e31f_C_per_m2": 0.27, "largest_harvesting_figure_GPa": 0.79, "e_C_per_m2": {"e14": 0.23, "e15": 0.02, "e31": 0.02, "e36": 0.27}, "d_pC_per_N": {"d14": 9.4, "d15": 0.6, "d31": 0.5, "d36": 11.5}, "elastic_constants_GPa": {"C11": 44.5, "C12": 26.1, "C13": 28.5, "C33": 47.1, "C44": 24.4, "C66": 23.5, "C16": 0.6}}, "ground_state": {"method": "r²SCAN+rVV10", "program": "dft", "energy_above_hull_meV_per_atom": 0, "magnetic_order": "none"}, "notes_on_the_results": {"notes": ["The longitudinal e is largest in size along (x, y, z) = (0.60, 0.56, 0.58), at +0.28 C/m². Of that, −0.60 comes from the electrons with the atoms held, and +0.88 from the atoms' shifts.", "A plate's most nearly longitudinal thickness vibration has a coupling k² of up to 1.3%, with the plate's normal along (x, y, z) = (0.60, 0.56, 0.56). Along it, the static permittivity with the cell held is 10.1, and the stiffness against stretching is 66 GPa. A shear thickness vibration's k² is up to 2.8%, with the normal along (x, y, z) = (0.02, 0.71, 0.70). Its motion is along (x, y, z) = (1.00, −0.03, −0.01), with an e of 0.25 C/m² in size and a stiffness at zero field of 23.9 GPa. The static permittivity along that normal is 10.2.", "In a film that its substrate holds in the plane, the transverse coefficient e₃₁,f, which is the charge on its faces for a stretch in the plane, is up to 0.27 C/m² in size, with the film's normal along c. With that normal, e₃₁,f is −0.27 C/m² for a stretch along (x, y, z) = (−0.69, 0.73, 0.00), against +0.27 for one across that. Of the −0.27, +0.54 comes from the electrons with the atoms held, and −0.81 from the atoms' shifts, to which the vibration at 188 cm⁻¹ (70% Se and 30% In, by kinetic energy) gives −0.42. The harvesting figure e₃₁,f²/ε is up to 0.79 GPa, with the normal along c, where the film's relative permittivity is 10.4.", "In size, the largest longitudinal d is 5.9 pC/N, along (x, y, z) = (0.60, 0.56, 0.58). The largest voltage coefficient g of a plate with electrodes on its faces, which is d over the free crystal's permittivity, both along its normal, is 63.9 mV m/N, along (x, y, z) = (0.60, 0.56, 0.57). The largest shear coefficient of any cut is 11.5 pC/N in size, with the field along c, and the shear in the plane normal to the field. The crystal isn't polar, so an equal pressure on all sides gives no polarisation."]}, "run_times": {"this_property": ["r²SCAN+rVV10 finite-difference Γ-point phonons with their ground state (7 atoms, 128 k-points): 4.5 min on 4 vCPUs (Intel Xeon 6975P-C).", "r²SCAN DFPT permittivity and Born charges with their ground state (7 atoms, 128 k-points, 432-point k-mesh for the density and further k-points of its own for the field's response): 7.6 min on 4 vCPUs (AMD EPYC 7R43).", "r²SCAN+rVV10 single point with Berry-phase polarisation, 3 runs (7 atoms, 6×6×6 k-mesh): 35 to 59 s each on 4 vCPUs (Intel Xeon), summing to 2.5 min.", "r²SCAN+rVV10 single point with Berry-phase polarisation, 2 runs (7 atoms, 6×6×6 k-mesh): 14 to 15 s each on 16 vCPUs (Intel Xeon).", "Together these used 66 vCPU-minutes."]}}